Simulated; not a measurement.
{"formula": "(H3O)2KAlF6", "space_group": "Pa-3", "property": "band gap under pressure", "method": {"name": "r²SCAN, from cells of slightly less and more volume with the shape and atoms relaxed, at 0 K", "program": "dft", "known_error": "In our tests of r²SCAN on nine mostly stiff crystals without moments, the gap's dE/d ln V was on average 1.0 eV from the measured one and its dE/dP 7 meV per GPa, though a soft crystal's error per GPa can be many times that."}, "notes": ["The remaining notes are on the crystal's structure and ground state.", "The gap in r²SCAN is typically 20 to 30% too narrow, by our tests."], "structure": {"cell": {"a": 8.602}, "sites": [["K", "4a", 0, 0, 0], ["Al", "4b", 0.5, 0.5, 0.5], ["O", "8c", 0.1934, 0.1934, 0.1934], ["H", "24d", 0.1375, 0.2017, 0.6993], ["F", "24d", 0.0491, 0.0606, 0.6959]], "relaxed_in": "r²SCAN", "starting_structure": "a measured one from the Crystallography Open Database"}, "values": {"gap_slope_with_pressure_meV_per_GPa": 128, "gap_slope_with_log_volume_eV": -4.52, "least_direct_gap_slope_with_log_volume_eV": -4.44, "hydrostatic_bulk_modulus_GPa": 35.2}, "ground_state": {"method": "r²SCAN", "program": "dft", "energy_above_hull_meV_per_atom": 0, "band_gap_eV": 7.91, "magnetic_order": "none"}, "notes_on_the_results": {"notes": ["With 2% less and more volume (steps of 0.02 in ln V), and the shape and atoms relaxed, the pressure changes by +0.75 and −0.66 GPa, which is a bulk modulus of 35.2 GPa.", "The r²SCAN gap changes by +91 meV when squeezed and by −90 meV when stretched, so dE/d ln V is −4.52 eV and dE/dP is 128.3 meV per GPa.", "The least direct gap changes by +90 meV when squeezed and by −88 meV when stretched, so its dE/d ln V is −4.44 eV and its dE/dP is 126.1 meV per GPa."]}, "run_times": {"this_property": ["r²SCAN relaxation in a fixed cell, 3 runs (64 atoms, 54 k-points): from 25 s to 48 s (both of those: 5 steps) on 16 vCPUs (AMD EPYC), summing to 1.8 min.", "r²SCAN single point with band energies, 3 runs (64 atoms, 3×3×3 k-mesh, bands at 6 k-points): 8 to 10 s each on 16 vCPUs (AMD EPYC), summing to 27 s.", "Together these used 36 vCPU-minutes."]}}